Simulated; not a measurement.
{"material": "amorphous Al₀.₉Hf₀.₁O₁.₅₅ on monolayer MoS₂", "family": "amorphous insulators on monolayer channels", "design": {"channel": "MoS2", "host": "Al", "guest": "Hf", "share": 0.1, "nitrogen": 0}, "what": "one cell of amorphous Al₀.₉Hf₀.₁O₁.₅₅", "formula": "Al42Hf5O73", "method": "Quenched from the melt with the learned potential PET-MAD, which also gave the vibrations, and relaxed with its cell in r²SCAN (our DFT code). The gap with vibrations is from one snapshot, so its difference from the gap at rest is noisy. A gap is at Γ. It passes over one filled level for every 20 anions, and up to as many empty ones that are spread over fewer than ten atoms. Our DFT code is version 0.2.0, and VASP is version 6.6.1, in our patched build r10. PET-MAD gives forces in two ways, as the gradient of its energy and by a quicker direct prediction, which needn't agree with it. This cell was quenched with the gradient, and the glasses in the method's own check against measurements with the direct forces. The optical permittivity is from r²SCAN in VASP.", "check_against_measurements": {"summary": "This method failed its check, against 20 barriers for holes by photoemission on MoS₂ and WS₂ of one or more layers. A change of insulator was 1.31 eV off (root mean square), where 0.5 was allowed and predicting no change gives 1.28. The values were 1.0 eV off, and the worst, one each of TiO₂ and ZnO, 2.5 eV. Three changes of channel on silica were 0.95 eV off, against 0.57. Six conduction edges by internal photoemission were from 0.4 eV too low to 1.4 eV too high. These figures are from before hydrogen was tethered to the anions in the melt. The channel's gap, which the barrier for electrons subtracts, is unchecked, as are the density, the permittivity and the bonds.", "properties": {}}, "caveats": ["By our own rule, a cell is partly crystallised if its cations' strongest Bragg peak is over half a perfect crystal's. Glassy ones have 0.15 to 0.4 of it, and some lie between.", "The hybrid's gaps of these glasses can miss those of real films by about 2 eV either way. Silica's is 9.9 eV against a measured 8.9 (Afanas'ev and Stesmans, 2000)."], "quench_ps": 14.1, "partly_crystallised": false, "density_g_cm3": 3.897, "optical_permittivity_zz": 2.902, "gap_ev": {"r2scan": 4.638, "hse06": 5.705, "dielectric_dependent_pbe0": 7.393, "dielectric_dependent_pbe0_with_vibrations": 7.092}, "cations": {"Al": {"anions_around": 4.69, "median_bond_angstrom": 1.824}, "Hf": {"anions_around": 6.2, "median_bond_angstrom": 2.069}}, "largest_force_left_ev_angstrom": 0.032, "structure_from_learned_potential": {"lattice_angstrom": [[11.139, 0.0, 0.0], [0.0, 11.139, 0.0], [0.0, 0.0, 11.139]], "sites_fractional": [["O", 0.5226, 0.4281, 0.6229], ["Al", 0.3504, 0.8832, 0.7806], ["O", 0.7113, 0.6153, 0.4895], ["O", 0.3385, 0.1981, 0.6774], ["Al", 0.866, 0.8608, 0.0856], ["O", 0.2548, 0.539, 0.9702], ["Al", 0.4788, 0.8531, 0.4991], ["O", 0.3016, 0.8726, 0.3938], ["O", 0.6824, 0.1386, 0.3193], ["Al", 0.8272, 0.9375, 0.8559], ["O", 0.1258, 0.7805, 0.5583], ["O", 0.8859, 0.6975, 0.633], ["O", 0.2454, 0.619, 0.448], ["Hf", 0.3979, 0.9621, 0.2273], ["O", 0.5418, 0.0151, 0.5989], ["O", 0.7271, 0.8133, 0.787], ["O", 0.0036, 0.9356, 0.132], ["O", 0.9542, 0.041, 0.843], ["Al", 0.8086, 0.3153, 0.6088], ["Al", 0.2206, 0.1593, 0.5703], ["O", 0.2333, 0.2651, 0.001], ["O", 0.8951, 0.5557, 0.841], ["O", 0.3314, 0.5723, 0.2355], ["O", 0.5383, 0.1789, 0.8003], ["O", 0.717, 0.3783, 0.4837], ["Al", 0.7154, 0.6952, 0.6295], ["Al", 0.615, 0.9177, 0.7147], ["O", 0.8987, 0.4537, 0.5786], ["Al", 0.2536, 0.1276, 0.0798], ["Al", 0.1443, 0.8503, 0.1416], ["O", 0.539, 0.4249, 0.1146], ["Al", 0.8229, 0.04, 0.603], ["O", 0.6738, 0.4044, 0.9154], ["Al", 0.5934, 0.6204, 0.3807], ["Al", 0.9804, 0.7134, 0.301], ["O", 0.7737, 0.9704, 0.0032], ["O", 0.2909, 0.1183, 0.4382], ["Al", 0.1674, 0.7601, 0.8741], ["O", 0.1254, 0.4125, 0.3013], ["Al", 0.8345, 0.9379, 0.3593], ["O", 0.1721, 0.7422, 0.0307], ["O", 0.3519, 0.786, 0.1872], ["O", 0.5225, 0.4749, 0.3737], ["Al", 0.6771, 0.2423, 0.8658], ["O", 0.7392, 0.0263, 0.7381], ["Al", 0.5639, 0.3673, 0.4821], ["O", 0.7727, 0.918, 0.2176], ["Al", 0.079, 0.0072, 0.7448], ["O", 0.3589, 0.8628, 0.6201], ["Al", 0.2718, 0.2066, 0.8435], ["Al", 0.9714, 0.8105, 0.5624], ["O", 0.9233, 0.8159, 0.4098], ["O", 0.4952, 0.9412, 0.8249], ["O", 0.8524, 0.1657, 0.1612], ["O", 0.9325, 0.0653, 0.3471], ["Al", 0.5674, 0.5129, 0.9926], ["Al", 0.9795, 0.2107, 0.8389], ["O", 0.3209, 0.5894, 0.6973], ["O", 0.4562, 0.6321, 0.0068], ["O", 0.5383, 0.213, 0.5071], ["O", 0.9506, 0.2793, 0.6961], ["O", 0.4825, 0.4839, 0.8409], ["Al", 0.9762, 0.4373, 0.2662], ["Al", 0.6168, 0.4534, 0.7551], ["O", 0.6883, 0.5946, 0.7489], ["O", 0.3451, 0.0945, 0.9337], ["O", 0.8912, 0.4743, 0.1308], ["Al", 0.3731, 0.5977, 0.8657], ["Hf", 0.3488, 0.4187, 0.6633], ["O", 0.1171, 0.1641, 0.1873], ["Al", 0.5022, 0.067, 0.9365], ["Al", 0.4931, 0.1561, 0.6516], ["Al", 0.8299, 0.1961, 0.3579], ["O", 0.5191, 0.993, 0.0977], ["O", 0.8888, 0.7954, 0.9338], ["O", 0.8231, 0.1788, 0.5276], ["O", 0.4727, 0.7186, 0.406], ["O", 0.6241, 0.1607, 0.9945], ["O", 0.0978, 0.6768, 0.762], ["O", 0.9328, 0.5693, 0.3508], ["Al", 0.2568, 0.4802, 0.3664], ["Al", 0.8179, 0.4965, 0.445], ["O", 0.1864, 0.9092, 0.8133], ["Al", 0.9832, 0.0833, 0.1939], ["Al", 0.1832, 0.4016, 0.9424], ["O", 0.7227, 0.6042, 0.0028], ["O", 0.9494, 0.9478, 0.6349], ["O", 0.3278, 0.7484, 0.8546], ["Hf", 0.6961, 0.072, 0.1352], ["O", 0.1123, 0.2558, 0.508], ["O", 0.8941, 0.7217, 0.1665], ["O", 0.0292, 0.3604, 0.9243], ["O", 0.1297, 0.1561, 0.7929], ["O", 0.5976, 0.8001, 0.6015], ["O", 0.742, 0.9709, 0.483], ["O", 0.8364, 0.2472, 0.9063], ["O", 0.1638, 0.0181, 0.6058], ["Al", 0.0375, 0.3642, 0.5908], ["Al", 0.3123, 0.7199, 0.3344], ["Al", 0.7882, 0.6056, 0.1499], ["Al", 0.1952, 0.6378, 0.607], ["O", 0.3425, 0.3568, 0.288], ["O", 0.2946, 0.3963, 0.5029], ["O", 0.5146, 0.9607, 0.375], ["O", 0.8869, 0.3429, 0.3487], ["O", 0.1018, 0.5045, 0.6281], ["O", 0.6806, 0.6109, 0.2551], ["O", 0.2494, 0.3629, 0.8025], ["Al", 0.6048, 0.0706, 0.4462], ["Al", 0.7841, 0.6815, 0.87], ["O", 0.2397, 0.9715, 0.1169], ["O", 0.702, 0.3193, 0.7201], ["Al", 0.3174, 0.6582, 0.0876], ["Al", 0.4504, 0.4519, 0.232], ["Al", 0.9778, 0.5837, 0.7076], ["Al", 0.2313, 0.8986, 0.53], ["Hf", 0.2253, 0.2303, 0.3208], ["Hf", 0.8595, 0.4215, 0.9577], ["O", 0.1281, 0.7518, 0.2682], ["O", 0.3483, 0.1396, 0.2091]]}, "structure_after_r2scan": {"lattice_angstrom": [[11.219, -0.134, -0.188], [-0.134, 11.255, 0.009], [-0.188, 0.009, 10.781]], "sites_fractional": [["O", 0.5223, 0.4309, 0.6139], ["Al", 0.3492, 0.8815, 0.7857], ["O", 0.6861, 0.6262, 0.5114], ["O", 0.3431, 0.2045, 0.6802], ["Al", 0.8713, 0.8577, 0.0919], ["O", 0.2551, 0.5382, 0.9672], ["Al", 0.471, 0.858, 0.4976], ["O", 0.3057, 0.8727, 0.392], ["O", 0.6881, 0.1324, 0.3152], ["Al", 0.8381, 0.9411, 0.8559], ["O", 0.1247, 0.7748, 0.5535], ["O", 0.878, 0.7005, 0.6407], ["O", 0.2472, 0.615, 0.4425], ["Hf", 0.4022, 0.9636, 0.2249], ["O", 0.549, 0.0253, 0.6012], ["O", 0.7285, 0.8172, 0.7894], ["O", 0.0087, 0.9325, 0.1453], ["O", 0.9648, 0.0529, 0.8472], ["Al", 0.8, 0.3216, 0.5933], ["Al", 0.212, 0.1502, 0.5885], ["O", 0.218, 0.2596, 0.9998], ["O", 0.8953, 0.5569, 0.8486], ["O", 0.3299, 0.5777, 0.226], ["O", 0.542, 0.1808, 0.798], ["O", 0.7165, 0.3868, 0.4549], ["Al", 0.7043, 0.7125, 0.647], ["Al", 0.6116, 0.9262, 0.7224], ["O", 0.8713, 0.472, 0.5893], ["Al", 0.2531, 0.1317, 0.0892], ["Al", 0.1497, 0.8492, 0.1394], ["O", 0.5501, 0.4366, 0.116], ["Al", 0.8202, 0.0372, 0.6077], ["O", 0.6807, 0.4068, 0.9152], ["Al", 0.5823, 0.6239, 0.3855], ["Al", 0.9885, 0.7083, 0.3079], ["O", 0.788, 0.9726, 0.0055], ["O", 0.299, 0.112, 0.4602], ["Al", 0.1618, 0.7518, 0.8647], ["O", 0.1216, 0.4194, 0.297], ["Al", 0.8357, 0.9266, 0.3669], ["O", 0.1662, 0.7391, 0.0257], ["O", 0.3455, 0.7906, 0.1774], ["O", 0.5091, 0.4823, 0.3683], ["Al", 0.6812, 0.2452, 0.8596], ["O", 0.7423, 0.0294, 0.7471], ["Al", 0.5637, 0.3705, 0.4696], ["O", 0.7739, 0.9084, 0.2194], ["Al", 0.0786, 0.0051, 0.7462], ["O", 0.3559, 0.8724, 0.622], ["Al", 0.2739, 0.2112, 0.8441], ["Al", 0.9723, 0.8061, 0.5732], ["O", 0.9258, 0.8081, 0.4139], ["O", 0.4928, 0.9447, 0.8324], ["O", 0.8658, 0.1667, 0.1815], ["O", 0.9348, 0.0536, 0.3658], ["Al", 0.5728, 0.5224, 0.9882], ["Al", 0.9817, 0.2188, 0.8212], ["O", 0.3138, 0.5784, 0.6899], ["O", 0.4572, 0.634, 0.0036], ["O", 0.5376, 0.2182, 0.4958], ["O", 0.9467, 0.2778, 0.6681], ["O", 0.4855, 0.4851, 0.8371], ["Al", 0.9713, 0.4309, 0.285], ["Al", 0.6195, 0.4576, 0.7515], ["O", 0.6845, 0.6018, 0.7619], ["O", 0.3511, 0.1076, 0.9395], ["O", 0.8819, 0.4615, 0.1446], ["Al", 0.3717, 0.5926, 0.8577], ["Hf", 0.3504, 0.4126, 0.6523], ["O", 0.1269, 0.1587, 0.2084], ["Al", 0.5051, 0.0769, 0.9372], ["Al", 0.4911, 0.1614, 0.6432], ["Al", 0.8386, 0.1859, 0.3585], ["O", 0.5264, 0.9972, 0.0972], ["O", 0.8979, 0.7995, 0.9348], ["O", 0.792, 0.1718, 0.5274], ["O", 0.4692, 0.7249, 0.3977], ["O", 0.6361, 0.1645, 0.996], ["O", 0.0939, 0.6599, 0.7513], ["O", 0.9331, 0.566, 0.3635], ["Al", 0.2575, 0.4825, 0.3506], ["Al", 0.7939, 0.531, 0.4483], ["O", 0.184, 0.9047, 0.8144], ["Al", 0.9935, 0.0777, 0.212], ["Al", 0.1833, 0.4008, 0.9395], ["O", 0.7206, 0.6136, 0.0136], ["O", 0.9424, 0.9407, 0.6496], ["O", 0.3221, 0.742, 0.8493], ["Hf", 0.703, 0.0663, 0.1349], ["O", 0.1241, 0.2478, 0.5031], ["O", 0.8965, 0.7152, 0.1707], ["O", 0.0302, 0.3629, 0.9084], ["O", 0.1369, 0.1601, 0.765], ["O", 0.5816, 0.8074, 0.6127], ["O", 0.7422, 0.9572, 0.4881], ["O", 0.8408, 0.2498, 0.894], ["O", 0.1495, 0.0071, 0.5982], ["Al", 0.0239, 0.3556, 0.5454], ["Al", 0.3065, 0.7212, 0.3286], ["Al", 0.7909, 0.5971, 0.1627], ["Al", 0.1844, 0.6267, 0.5986], ["O", 0.3329, 0.36, 0.2572], ["O", 0.3019, 0.386, 0.4809], ["O", 0.518, 0.9636, 0.3764], ["O", 0.9256, 0.3222, 0.3943], ["O", 0.0869, 0.4956, 0.5997], ["O", 0.7067, 0.5933, 0.2926], ["O", 0.2576, 0.365, 0.8029], ["Al", 0.614, 0.0744, 0.4495], ["Al", 0.7903, 0.6828, 0.8762], ["O", 0.239, 0.9749, 0.1114], ["O", 0.6984, 0.3257, 0.71], ["Al", 0.3157, 0.6622, 0.0766], ["Al", 0.444, 0.4569, 0.2175], ["Al", 0.9629, 0.5694, 0.6961], ["Al", 0.2278, 0.8975, 0.5258], ["Hf", 0.2418, 0.2312, 0.342], ["Hf", 0.8644, 0.4179, 0.9585], ["O", 0.1335, 0.7492, 0.2697], ["O", 0.3566, 0.1365, 0.2193]]}, "run_times": ["r²SCAN and HSE06 on the channel in our DFT code, 2 runs (3 to 12 atoms): 8 to 30 s each on 16 vCPUs (AMD EPYC, Intel Xeon).", "melt and quench of the film with PET-MAD, 16 runs (142 atoms): 1,057 to 2,315 s each on 4 vCPUs (AMD EPYC, Intel Xeon).", "relaxation of the sheet on the film with PET-MAD and D3, 16 runs (178 atoms): 327 to 498 s each on 4 vCPUs (Intel Xeon).", "r²SCAN+rVV10 relaxation of the stack in our DFT code, 16 runs (178 atoms): 44 to 148 s each on 16 vCPUs (AMD EPYC, Intel Xeon).", "melt, quench and vibrations of the glass with PET-MAD, on its energy's gradient, 6 runs (120 atoms): 5,559 to 5,728 s each on 4 vCPUs (AMD EPYC).", "r²SCAN relaxation of the glass in our DFT code, 6 runs (120 atoms): 136 to 316 s each on 16 vCPUs (AMD EPYC, Intel Xeon).", "levels of the glass in our DFT code, once with HSE06 and twice with dielectric-dependent PBE0, 6 runs (120 atoms): 265 to 451 s each on 16 vCPUs (AMD EPYC, Intel Xeon)."]}